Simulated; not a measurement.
{"formula": "Ba2Cu2PaSe5", "space_group": "C2/m", "property": "relaxed structure and formation energy", "method": {"name": "r²SCAN+rVV10", "program": "dft", "known_error": "On compounds of Pa to Cm in our tests, with or without rVV10, it missed over 50 measured formation enthalpies by 0.07 to 0.08 eV per atom and 147 volumes by 2.2% on average. Its competing phases and elements may have used any of our builds. Put on one zero, their energies agreed within 0.13 meV per atom in nine of ten, but about one magnetic run in fifty ended in another state."}, "notes": ["A learned potential took the relaxation's first steps, and DFT finished it. No distortion of lower symmetry was looked for, except any that an order of spins or orbitals brings, so the crystal may be unstable against one.", "The values with spin–orbit coupling rest on a further run, with no atom moved and the spins started along c. All the others leave it out. With Pa to Cm we haven't tested the coupling's effect on the formation energy against measurement, and it can differ much between functionals and between programs.", "The hull is built from a list of measured and predicted phases of these elements, in the same method. Most of those were relaxed by a learned potential and then loosely by DFT, which in a few left the potential's cell as it was.", "In our tests the cohesive energies of 22 transition metals missed by 0.4 eV per atom on average, and a compound carries its elements' errors in proportion.", "In our tests the cohesive energies of Th to Cm missed by up to 1 eV per atom.", "A label such as Se1 counts that element's sites, in the structure's order.", "The formation energy is relative to bcc Ba, fcc Cu, tetragonal Pa and trigonal Se.", "Our list of phases has no other structure of this formula, so none was compared.", "Few compounds of Pa have been made, so a missing competing phase is likelier than usual.", "A partly filled 5f shell has several states in r²SCAN, and a calculation can end in one that is up to 0.1 eV per atom above the lowest, with another gap and another ranking of the magnetic orders.", "The moments on protactinium are the spins alone, without the orbital moment, which opposes the spin and is usually as large or larger. The real moments on protactinium, and their order, may be quite different, or they may vanish.", "Protactinium has no stable isotope, so this crystal is radioactive.", "Its gap is called direct or indirect in the zone of the magnetic cell, which is twice as large as the crystal's primitive cell and folds its bands. r²SCAN puts the filled 5f levels of protactinium too high and the empty ones too low, so the real gap may be much wider than r²SCAN's.", "Its band edges weren't searched for again with spin–orbit coupling, so its gap with that may be too wide. Its two gaps alone don't show whether spin–orbit coupling has inverted the bands.", "With spin–orbit coupling a gap in r²SCAN+rVV10 is usually too narrow, unless the bands are inverted, so it needn't be nearer the real one than the gap without.", "r²SCAN+rVV10 can choose the wrong magnetic order, or give one to a crystal that really has none."], "caution": "Some of these results are doubtful; see the notes after them.", "structure": {"cell": {"a": 14.04, "b": 4.24, "c": 9.694, "beta": 115.74}, "sites": [["Ba", "4i", 0.1753, 0, 0.6953], ["Cu", "4i", 0.4482, 0, 0.7092], ["Pa", "2a", 0, 0, 0], ["Se", "2d", 0, 0.5, 0.5], ["Se", "4i", 0.1478, 0, 0.3131], ["Se", "4i", 0.382, 0, 0.0624]], "relaxed_in": "r²SCAN+rVV10", "before_relaxation": {"source": "a guess, made by putting other elements into another crystal's structure, and relaxing or resizing it with learned potentials", "space_group": "C2/m", "cell": {"a": 14.204, "b": 4.25, "c": 9.784, "beta": 115.88}, "sites": [["Ba", "4i", 0.1746, 0, 0.6968], ["Cu", "4i", 0.4487, 0, 0.7083], ["Pa", "2a", 0, 0, 0], ["Se", "2d", 0, 0.5, 0.5], ["Se", "4i", 0.147, 0, 0.3095], ["Se", "4i", 0.3843, 0, 0.0632]]}}, "values": {"formation_energy_eV_per_atom": -1.578, "energy_above_hull_meV_per_atom": 0, "cohesive_energy_eV_per_atom": 4.89, "band_gap_eV": 0.34, "gap_is_direct": false, "least_direct_gap_eV": 0.36, "density_g_per_cm3": 6.57, "volume_Å3_per_atom": 25.99, "magnetic_order": "antiferromagnetic", "kind_of_order_is_decided_in_this_method": true, "net_moment_μB_per_formula_unit": 0.0, "formation_energy_with_spin_orbit_eV_per_atom": -1.576, "band_gap_with_spin_orbit_eV": 0.2, "dimensions_of_bonding": 3, "is_polar": false, "nearest_neighbours_Å": {"Cu–Se": 2.43, "Pa–Se": 2.84, "Ba–Se": 3.18}, "neighbours": {"Ba": "8 Se at 3.18 to 3.55 Å", "Cu": "4 Se (1 at 2.43, 1 at 2.45 and 2 at 2.47 Å) and 2 Pa at 3.35 Å [CuSe₄ tetrahedron, angles 103 to 118°]", "Pa": "6 Se (2 at 2.84 and 4 at 2.91 Å) and 4 Cu at 3.35 Å [PaSe₆ octahedron, angles 87 to 93°]", "Se1": "2 Cu at 2.43 Å (180° apart) and 4 Ba at 3.18 Å", "Se2": "2 Cu at 2.47 Å (118° apart), 1 Pa at 2.84 Å and 3 Ba (2 at 3.29 and 1 at 3.55 Å)", "Se3": "1 Cu at 2.45 Å, 2 Pa at 2.91 Å and 3 Ba (1 at 3.48 and 2 at 3.51 Å)"}, "shortest_distances_of_other_pairs_Å": {"Ba–Cu": 3.78}, "lowest_mixture_of_other_formulas": [{"formula": "Ba2Cu4PaSe6", "space_group": "P2_1/c", "share_of_atoms": 0.52, "formation_energy_eV_per_atom": -1.257, "structure_is_by_analogy": true}, {"formula": "Ba5Pa3Se12", "space_group": "P-62m", "share_of_atoms": 0.4, "formation_energy_eV_per_atom": -2.054, "structure_is_by_analogy": true}, {"formula": "BaSe", "space_group": "Fm-3m", "share_of_atoms": 0.04, "formation_energy_eV_per_atom": -2.395, "structure_is_from": "the Materials Project"}, {"formula": "Cu", "share_of_atoms": 0.04}], "energy_above_that_mixture_meV_per_atom": -7}, "notes_on_the_results": {"notes": ["Through its 8 Se, Ba shares faces with 2 Ba, edges with 5 Ba, 5 Cu and 3 Pa, and corners with 2 Ba, 3 Cu and 3 Pa. Through its 4 Se, Cu shares edges with 5 Ba and 2 Pa, and corners with 3 Ba and 3 Cu (Cu–Se–Cu 118 to 180°). Through its 6 Se, Pa shares edges with 6 Ba, 4 Cu and 2 Pa, and corners with 6 Ba.", "The relaxed crystal is itself among the listed phases, one built by analogy with a form of Ba₂Cu₂USe₅.", "Against the structure on which the magnetic orders were first compared, the lowest one's relaxation strains the crystal by up to 1.5% and shifts atoms by up to 0.06 Å."]}, "run_times": {"relaxation_and_ground_state": ["The learned potential PET-MAD, first guess at the structure, which DFT may not use (10 atoms): 17 s on 4 vCPUs (Intel Xeon).", "r²SCAN+rVV10 single point (10 atoms, 36 k-points, spin-polarised): 88 s on 4 vCPUs (Intel Xeon).", "r²SCAN+rVV10 relaxation, 2 runs (spin-polarised): 56 s (10 atoms, 144 k-points, 6 steps) and 68 s (20 atoms, 36 k-points, 5 steps) on 16 vCPUs (Intel Xeon).", "r²SCAN+rVV10 single point (10 atoms, 144 k-points, light settings): 25 s on 4 vCPUs (Intel Xeon).", "r²SCAN+rVV10 single point, 11 runs (spin-polarised): from 19 s (10 atoms, 144 k-points, light settings) to 5.9 min (20 atoms, 240 k-points) on 16 vCPUs, summing to 15 min.", "r²SCAN+rVV10 single point with band energies, 3 runs (20 atoms, spin-polarised): from 51 s (36 k-points, bands at 13 k-points) to 7.2 min (240 k-points, bands at 155 k-points) on 16 vCPUs (Intel Xeon), summing to 12 min.", "r²SCAN+rVV10+SOC single point with band energies (20 atoms, 36 k-points, bands at 13 k-points): 94 s on 16 vCPUs (AMD EPYC).", "Together these used 8.3 vCPU-hours."]}}